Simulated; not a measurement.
{"formula": "HfCoNiAl", "space_group": "F-43m", "property": "orbital make-up of the electronic states", "method": {"name": "r²SCAN, with Löwdin's projections of the states", "program": "our DFT code", "known_error": "In our tests on 61 crystals, our DFT code and VASP agreed within 0.05 eV on a centre and 1 point on a share nine times in ten, but another choice of orbitals often changes a share by 10 to 60% of itself, and typically moves a centre by 0.1 eV, or by 0.3 for an early metal's d and 0.7 for a metal's p."}, "notes": ["Our DFT code projects the states on free atoms' orbitals, made orthogonal by Löwdin's method, and our own script averages over energy, so counts and shares are approximate.", "A shell's centre is the mean energy of the middle 80% of its filled states, over all its element's atoms, and its marks are the means around their 10% and 90% points. Its count includes its share of the bonds, so a formally empty shell has one too.", "Energies are from the Fermi level, and states are counted down to −12 eV, or −17 for Hf 5d and Al 3p. A shell may have gaps between its marks, so its centre is a mean and needn't be a level. Weight in a distant band can pull a mark far out, and the centre too.", "Densities of states are of both spins, and are converged to about 5%, except beside narrow peaks and in dips. Those at the Fermi level are averaged over about 0.1 eV, so beside a steep edge they take in its tail.", "The rest of the states lies in shells that aren't named, such as most elements' outer s, or in no orbital, as between the atoms. Most metals' empty p shells aren't projected on, so their neighbours' counts and shares take in part of that weight.", "These states are calculated without spin–orbit coupling, which would split Hf 5d.", "The remaining notes are on the crystal's structure and ground state.", "r²SCAN puts the magnetic metals Cr, Fe and Co too low in energy beside many of their compounds, so one that has been made can seem unstable, most of all where that element is among its competing phases.", "r²SCAN can give a metal moments that are too large, or that the real one lacks, and can choose the wrong order."], "values": {"filled_shells": {"Hf 5d": {"electrons_per_atom": 3.3, "centre_eV": -2.95, "lower_mark_eV": -5.7, "upper_mark_eV": -0.8}, "Co 3d": {"electrons_per_atom": 7.8, "centre_eV": -2.43, "lower_mark_eV": -4.1, "upper_mark_eV": -1.2}, "Ni 3d": {"electrons_per_atom": 8.8, "centre_eV": -2.75, "lower_mark_eV": -4.0, "upper_mark_eV": -1.6}, "Al 3p": {"electrons_per_atom": 2.6, "centre_eV": -3.43, "lower_mark_eV": -6.2, "upper_mark_eV": -1.0}}, "states_at_the_fermi_level_per_eV_per_atom": 0.2, "mean_states_per_eV_per_atom_in_ranges_from_the_fermi_level": {"−1.5 to 0 eV": 0.64, "−0.3 to 0 eV": 0.24, "0 to 0.3 eV": 0.27, "0 to 1.5 eV": 0.47}, "shares_at_the_fermi_level_percent": {"Hf 5d": 39, "Ni 3d": 21, "Al 3p": 17, "Co 3d": 13, "the rest": 10}, "states_at_the_fermi_level_per_eV_per_atom_of_its_element": {"Hf 5d": 0.31, "Co 3d": 0.11, "Ni 3d": 0.17, "Al 3p": 0.14}}, "structure": {"cell": {"a": 6.059}, "sites": [["Hf", "4a", 0, 0, 0], ["Co", "4c", 0.25, 0.25, 0.25], ["Ni", "4d", 0.75, 0.75, 0.75], ["Al", "4b", 0.5, 0.5, 0.5]], "relaxed_in": "r²SCAN", "starting_structure": "a calculated one from the Open Quantum Materials Database"}, "ground_state": {"method": "r²SCAN", "program": "our DFT code", "energy_above_hull_meV_per_atom": 3, "magnetic_order": "ferromagnetic"}, "notes_on_the_results": {"notes": ["Within 1.5 eV of the Fermi level the density of states, per eV and atom and averaged over about 0.1 eV, is highest (1.53) at −1.15 eV. Within 1.5 eV of the Fermi level it is lowest (0.16) at the upper end of that range."]}, "run_times": {"this_property": ["Our DFT code, r²SCAN single point with density of states (4 atoms, 10×10×10 k-mesh, 19×19×19 k-mesh for the density of states, spin-polarised): 49 s on 4 vCPUs (AMD EPYC)."]}}